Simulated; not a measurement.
{"formula": "MgPd6Au2", "space_group": "P4_2/mnm", "property": "orbital make-up of the electronic states", "method": {"name": "r²SCAN, with Löwdin's projections of the states", "program": "our DFT code", "known_error": "In our tests on 61 crystals, our DFT code and VASP agreed within 0.05 eV on a centre and 1 point on a share nine times in ten, but another choice of orbitals often changes a share by 10 to 60% of itself, and typically moves a centre by 0.1 eV, or by 0.3 for an early metal's d and 0.7 for a metal's p."}, "notes": ["Our DFT code projects the states on free atoms' orbitals, made orthogonal by Löwdin's method, and our own script averages over energy, so counts and shares are approximate.", "A shell's centre is the mean energy of the middle 80% of its filled states, over all its element's atoms, and its marks are the means around their 10% and 90% points. Its count includes its share of the bonds, so a formally empty shell has one too.", "Energies are from the Fermi level, and states are counted down to −12 eV. A shell may have gaps between its marks, so its centre is a mean and needn't be a level. Weight in a distant band can pull a mark far out, and the centre too.", "Densities of states are of both spins, and are converged to about 5%, except beside narrow peaks and in dips. Those at the Fermi level are averaged over about 0.1 eV, so beside a steep edge they take in its tail.", "The rest of the states lies in shells that aren't named, such as most elements' outer s, or in no orbital, as between the atoms. Most metals' empty p shells aren't projected on, so their neighbours' counts and shares take in part of that weight.", "These states are calculated without spin–orbit coupling, which would split Au 5d."], "structure": {"cell": {"a": 8.403, "c": 3.967}, "sites": [["Mg", "2a", 0, 0, 0], ["Pd", "4f", 0.3342, 0.3342, 0], ["Pd", "8i", 0.0003, 0.3336, 0], ["Au", "4g", 0.3329, 0.6671, 0]], "relaxed_in": "r²SCAN", "starting_structure": "a calculated one from the Alexandria database"}, "values": {"filled_shells": {"Pd 4d": {"electrons_per_atom": 9.4, "centre_eV": -2.28, "lower_mark_eV": -4.6, "upper_mark_eV": -0.6}, "Au 5d": {"electrons_per_atom": 9.7, "centre_eV": -4.22, "lower_mark_eV": -5.3, "upper_mark_eV": -1.5}}, "states_at_the_fermi_level_per_eV_per_atom": 0.74, "mean_states_per_eV_per_atom_in_ranges_from_the_fermi_level": {"−1.5 to 0 eV": 1.59, "−0.3 to 0 eV": 1.05, "0 to 0.3 eV": 0.46, "0 to 1.5 eV": 0.32}, "shares_at_the_fermi_level_percent": {"Pd 4d": 81, "Au 5d": 6, "the rest": 13}, "states_at_the_fermi_level_per_eV_per_atom_of_its_element": {"Pd 4d": 0.9, "Au 5d": 0.21}}, "ground_state": {"method": "r²SCAN", "program": "our DFT code", "energy_above_hull_meV_per_atom": 0, "magnetic_order": "none"}, "notes_on_the_results": {"notes": ["Within 1.5 eV of the Fermi level the density of states, per eV and atom and averaged over about 0.1 eV, is highest (2.36) at −0.90 eV. Within 1.5 eV of the Fermi level it is lowest (0.25) at the upper end of that range."]}, "run_times": {"this_property": ["Our DFT code, r²SCAN single point with density of states (18 atoms, 225 k-points, 1,088-point k-mesh for the density of states): 63 s on 16 vCPUs (Intel Xeon)."]}}